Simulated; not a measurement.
{"formula": "VO2", "space_group": "Pmma", "property": "vacancy", "of": {"defect": "O vacancy", "site": ["O", "2e", 0.25, 0, 0.9459], "charge": 0}, "method": {"name": "r²SCAN+U (U = 1 eV on V) supercell, relaxed in a fixed cell", "program": "dft"}, "notes": ["It is in a ferromagnetic supercell of 96 atoms that repeats every 8.6 Å.", "With a U, the energy of elemental O has a shift that is fitted to measured formation enthalpies.", "In the compound the chemical potential of O is at most its element's, and wherever it is lower, the vacancy costs less by as much.", "Only the neutral defect was calculated, though in a crystal with a gap a charged one may cost less.", "An element's sites are numbered in the order in which the structure lists them.", "The remaining notes are on the crystal's structure and ground state.", "r²SCAN+U can choose the wrong magnetic order, or give one to a crystal that really has none.", "A U can give moments to a compound with one d electron that really has none, as it does the metal SrVO₃, and VO₂, whose ions really pair."], "values": {"formation_energy_with_its_atom_put_in_its_element_eV": 3.13, "element_as": "O₂'s fitted energy", "change_of_net_moment_muB": 2.0}, "structure": {"cell": {"a": 6.252, "b": 2.984, "c": 6.343}, "sites": [["V", "2e", 0.25, 0, 0.2239], ["V", "2f", 0.25, 0.5, 0.7271], ["O", "2e", 0.25, 0, 0.5419], ["O", "2e", 0.25, 0, 0.9459], ["O", "4j", 0.0479, 0.5, 0.2466]], "relaxed_in": "r²SCAN+U (U = 1 eV on V)", "starting_structure": "a calculated one from the Materials Project"}, "ground_state": {"method": "r²SCAN+U", "program": "dft", "energy_above_hull_meV_per_atom": 8, "magnetic_order": "ferromagnetic"}, "notes_on_the_results": {"notes": ["Of the sites that DFT relaxed, the cheapest is O2.", "Relaxing moves the nearest atoms: 3 V by 0.18 to 0.45 Å outwards.", "The crystal's gap in r²SCAN+U is 0.50 eV, and the vacancy leaves 2.0 electrons in the conduction band or near it. Further filled levels lie up to about 0.1 eV above the valence band. Electrons or holes crowd the band of so small a cell, and an estimate of that, 0.04 eV, has been taken off the energy. Even so, the vacancy's energy can lie 0.5 eV from a lone one's.", "Taken as a simple anion's, the vacancy frees two electrons. A U can hold them on single atoms, so relaxations were started with them on chosen atoms, and with none chosen. In the lowest, they go partly to 1 V at 6.2 Å from the empty site. The moment within that atom's sphere is 1.1 μB, against 0.8 in the crystal. Every start ended in that state. Other placements may be lower.", "A learned potential (PET-OMat) gave DFT its first guesses, and found no other low minimum by pushing the atoms around this vacancy. Also relaxed: O1, 0.18 eV higher (its largest move is V's 0.31 Å and its highest filled level lies about 0.5 eV above the valence band); O3, 0.30 eV higher (its largest move is V's 0.29 Å and its highest filled level lies about 0.5 eV above the valence band).", "The remaining notes are on the crystal's structure and ground state.", "The crystal's relaxation began in space group P4_2/mnm with 6 atoms in the primitive cell, and didn't keep that symmetry.", "The crystal lies 8 meV per atom above another structure of this formula, one from our own calculations in space group P2_1/c."]}, "run_times": {"this_property": ["The learned potential PET-OMat, relaxations of a supercell with a vacancy (95 atoms, 3 defect positions): 60 s on 16 vCPUs (Intel Xeon).", "r²SCAN+U relaxation in a fixed cell, 10 runs (16 k-points, spin-polarised): from 14 min (95 atoms, 6 steps) to 86 min (95 atoms, 14 steps) on 16 vCPUs (AMD EPYC), summing to 7.9 h.", "r²SCAN+U single point (24 atoms, 64 k-points, spin-polarised): 36 s on 4 vCPUs (AMD EPYC).", "r²SCAN+U single point (24 atoms, 252 k-points, spin-polarised): 32 s on 16 vCPUs (AMD EPYC).", "r²SCAN+U single point (95 atoms, 63 k-points, spin-polarised): 9.4 min on 32 vCPUs (AMD EPYC).", "Together these used 133 vCPU-hours.", "Its runs, timed or not, include those on the perfect crystal, but not any shared ones behind its element's energy."]}}